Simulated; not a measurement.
{"material": "amorphous Sb₃₃S₃₆Te₃₁", "nominal_atomic_percent": {"S": 36.0, "Sb": 33.0, "Te": 31.0}, "how_its_cells_were_made": "A learned potential (a NEP) cooled 6 melts of about 100 atoms (starting temperature 1200 K) at 0.7 K/ps, under 0.3 GPa, and another, PET-MAD, annealed them. VASP, in r²SCAN+rVV10 without spin, then relaxed each glass's atoms and volume at 0 K. The melts were cooled under a load, which was chosen to bring six trial glasses near their measured densities. So fast a quench leaves more disorder than a real glass has, and the composition may really crystallise or unmix.", "cell": "Number 2 of 6. One cell's values scatter about the glass's.", "atoms_in_the_cell": {"S": 37, "Sb": 34, "Te": 32}, "structure": {"method": "A learned potential's quench, last relaxed in r²SCAN+rVV10 by our DFT code.", "cubic_cell_side_angstrom": 14.714, "positions_angstrom": {"S": [[8.02, 3.46, 1.38], [11.52, 6.08, 5.7], [12.89, 11.05, 10.66], [3.08, 14.28, 11.83], [7.74, 4.02, 7.17], [12.88, 12.1, 6.91], [4.12, 13.13, 0.27], [6.27, 0.7, 7.37], [8.51, 14.35, 3.85], [13.29, 0.7, 6.78], [8.16, 6.88, 5.03], [10.07, 4.74, 13.35], [4.21, 9.48, 0.4], [0.31, 13.9, 9.38], [0.35, 6.88, 4.96], [1.7, 10.75, 12.84], [5.81, 3.98, 4.13], [0.19, 9.25, 0.75], [3.23, 5.5, 6.94], [12.03, 2.01, 0.27], [8.46, 10.11, 12.15], [12.36, 14.01, 12.71], [3.4, 0.83, 2.74], [0.28, 1.58, 12.35], [8.55, 7.21, 10.14], [13.5, 3.49, 4.47], [2.98, 2.44, 9.81], [11.61, 10.1, 14.02], [5.3, 12.79, 5.96], [13.78, 8.62, 7.65], [2.66, 12.11, 3.56], [9.99, 3.29, 4.32], [12.07, 14.53, 3.46], [11.17, 14.11, 9.4], [8.57, 12.15, 7.19], [14.59, 10.41, 4.43], [9.83, 1.03, 6.9]], "Sb": [[10.1, 4.76, 1.11], [9.31, 7.74, 12.46], [0.2, 12.57, 5.61], [14.45, 1.13, 4.68], [10.42, 13.48, 5.15], [10.96, 12.49, 11.25], [0.6, 13.87, 11.87], [6.12, 2.84, 8.6], [8.8, 14.33, 8.65], [12.65, 9.87, 5.89], [6.04, 5.86, 5.79], [7.64, 9.51, 9.92], [10.89, 1.25, 13.02], [5.52, 11.16, 14.12], [10.2, 0.76, 2.14], [6.46, 5.28, 2.1], [13.5, 9.58, 12.57], [0.88, 4.61, 5.84], [12.07, 6.84, 7.97], [12.55, 4.87, 13.11], [3.85, 10.86, 5.41], [0.31, 1.45, 8.5], [1.96, 11.13, 0.58], [4.59, 13.41, 2.72], [1.2, 6.77, 2.66], [8.1, 2.07, 5.37], [12.88, 10.4, 1.47], [11.65, 3.66, 6.18], [7.67, 9.18, 5.61], [4.26, 13.8, 7.95], [2.78, 7.89, 6.95], [2.64, 5.03, 9.87], [2.74, 2.0, 12.21], [2.11, 0.69, 0.6]], "Te": [[2.18, 8.2, 9.82], [12.3, 2.91, 10.91], [4.55, 8.43, 11.21], [6.79, 1.07, 14.25], [14.09, 4.91, 8.37], [2.25, 4.08, 3.0], [9.02, 7.46, 1.2], [6.07, 3.4, 12.79], [2.03, 11.55, 7.58], [6.03, 9.68, 3.31], [8.42, 11.44, 1.52], [10.16, 4.21, 9.72], [10.0, 10.77, 3.71], [4.4, 3.86, 0.41], [3.83, 11.29, 11.67], [1.39, 5.08, 12.55], [13.36, 6.03, 1.54], [6.13, 12.37, 9.9], [12.49, 7.11, 11.35], [9.94, 10.61, 8.42], [8.23, 2.24, 10.57], [10.17, 13.2, 0.32], [11.97, 8.04, 2.83], [7.11, 14.32, 11.89], [2.21, 1.42, 6.37], [4.45, 7.46, 3.7], [6.98, 7.07, 14.04], [0.33, 2.82, 1.4], [5.47, 8.83, 7.52], [5.32, 5.56, 10.54], [0.11, 13.5, 0.87], [3.21, 6.22, 14.22]]}}, "density": {"method": "The volume that VASP's r²SCAN+rVV10 gave after the learned potential's quench.", "known_error": "It was about 4% under the measured density in 32 chalcogenide glasses and films.", "g_per_cm3": 4.9}, "thermal_conductivity": {"method": "Calculated by the harmonic theory of Allen and Feldman, in r²SCAN+rVV10 without spin, by our plane-wave PAW DFT code. That relaxed the cell's atoms again at its volume, to 0.003 eV/Å, and found its force constants by perturbation theory, at 300 eV and Γ. They were interpolated to 4×4×4 wavevectors. The long-ranged forces of the Born charges are left out in this cell, where the filled and empty levels at that k-point, which may be a defect's, lie within 0.5 eV, and the levels there are smeared by 0.05 eV. A mode's diffusivity sums its couplings to the others by the heat flux, and we gave that sum's delta function a Gaussian's standard deviation of 0.35 meV, which is four spacings of the lower half of the modes. The modes have Bose–Einstein statistics, and the structure is frozen at every temperature. Anharmonicity, the long free paths of sound waves, any electrons' heat and a film's interfaces are left out.", "known_error": "It usually reads low, and it failed its check on changes. For about 35 chalcogenide glasses and films at room temperature, it gave a median of about 0.75 of the measured value, and 0.6 to 1.15 for eight in ten. Most bulk selenides read about 0.7, as did Ge₂Sb₂Te₅, the best-measured film, while one laboratory's films and two Te-rich glasses mostly read high. It followed the changes among bulk Ge–Ga–Se glasses, but among like tellurides it did worse than assuming none. Other temperatures are unchecked, and many such glasses soften or crystallise below 600 K.", "at_300_k_w_per_m_k": 0.165, "along_x_y_and_z_at_300_k_w_per_m_k": [0.139, 0.191, 0.163], "by_temperature_w_per_m_k": {"100 K": 0.147, "150 K": 0.157, "200 K": 0.161, "250 K": 0.163, "300 K": 0.165, "400 K": 0.166, "500 K": 0.167, "600 K": 0.167}}, "run_times": ["r²SCAN+rVV10 relaxation, perturbation theory and Allen–Feldman sums in our DFT code (103 atoms): 891 s on 16 vCPUs (AMD EPYC)."]}